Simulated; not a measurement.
{"formula": "CaMgHgF6", "space_group": "P4_2nm", "property": "spin–orbit splittings at the band edges", "method": {"name": "r²SCAN with spin–orbit coupling", "program": "dft", "known_error": "In our tests on 11 semiconductors with no atom heavier than tellurium, r²SCAN's split-off energies were typically 5% under the measured ones (in Carrier and Wei, arXiv:cond-mat/0403409), while its gaps are usually too narrow, and its spin splittings have had only one test against measurement (Sakano et al., arXiv:1205.3005)."}, "notes": ["The bands, and so the gap, were made self-consistent with spin–orbit coupling, with no atom moved.", "Coordinates of k are in the reciprocal axes of the conventional cell.", "The remaining notes are on the crystal's structure and ground state.", "The gap of a halide in r²SCAN is typically 25 to 35% too narrow, by our tests.", "With spin–orbit coupling a gap in r²SCAN is usually too narrow, so it needn't be nearer the real one than the gap without."], "structure": {"cell": {"a": 5.02, "c": 10.211}, "sites": [["Ca", "2a", 0, 0, 0], ["Mg", "2a", 0, 0, 0.3353], ["Hg", "2a", 0, 0, 0.6692], ["F", "4c", 0.1816, 0.1816, 0.1839], ["F", "4c", 0.1869, 0.1869, 0.4815], ["F", "4c", 0.2187, 0.2187, 0.8392]], "relaxed_in": "r²SCAN", "starting_structure": "a calculated one from the Alexandria database"}, "values": {"r²SCAN_gap_without_the_coupling_eV": 3.61, "r²SCAN_gap_with_the_coupling_eV": 3.48, "valence_top_at": "near k = (0.5, 0.02, 0.5)", "conduction_bottom_at": "Γ", "valence_spin_splitting_meV": 6, "valence_spin_splitting_coefficient_α_eV_Å": 0.12, "conduction_spin_splitting_meV": 0, "conduction_spin_splitting_coefficient_α_eV_Å": "under 0.05"}, "ground_state": {"method": "r²SCAN", "program": "dft", "energy_above_hull_meV_per_atom": 61, "magnetic_order": "none"}, "notes_on_the_results": {"notes": ["Without the coupling, neither edge is a threefold level that lies clear of the other bands, so no split-off energy is given.", "Spins at the valence edge: the band's two branches lie 6.3 meV apart. The edge lies 0.026 Å⁻¹ from R, where time reversal makes them meet, and 1.5 meV higher than the band there. Near R they part by 2αk, with a linear coefficient α of 0.12 eV Å along [0 1 0] and next to nothing across it. The spins keep mostly to one axis, along [1 0 0]. Their component along it makes up 100% of their squared length, with each direction of k weighted by its splitting squared. The points that are equivalent to it, or nearly, have other axes, and over them all the share is 50%. Rashba's pattern makes up 50% of the spins' squared length, with the same weights.", "Spins at the conduction edge: the band's two branches lie within 1 meV of each other. Near Γ they have no splitting that is linear in k, or one with a coefficient under 0.05 eV Å."]}, "run_times": {"this_property": ["r²SCAN+SOC single point with band energies (18 atoms, 75 k-points, with a search for the band edges over many further k-points): 88 s on 16 vCPUs (Intel Xeon)."]}}